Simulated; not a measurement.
{"formula": "ScNi2RhB", "space_group": "P4/mmm", "property": "magnetic ground state among collinear orders", "method": {"name": "r²SCAN", "program": "dft", "known_error": "On metals of V to Ni other than oxides and halides in our tests, it told rightly whether a magnet has a net moment or is an antiferromagnet in 82 of 96, made strong magnets' net moments 14% too large on average, and gave moments to 13 of 22 that have no magnetic order. Its competing phases and elements may have used any of our builds. Put on one zero, their energies agreed within 0.13 meV per atom in nine of ten, but about one magnetic run in fifty ended in another state."}, "notes": ["The moments are spins alone, and a site's is that within a sphere whose radius is about 0.4 of its atom's shortest bond.", "Plain r²SCAN's moments in the antiferromagnetic metals that we tested were about right where the measured ones are large, but 1 to 2 μB too high where those are about 2 μB or less. Plain r²SCAN also gives moments, small or large, to many metals that have no magnetic order."], "caution": "Some of these results are doubtful; see the notes after them.", "values": {"magnetic_order": "antiferromagnetic", "kind_of_order_is_decided_in_this_method": false, "net_moment_μB_per_formula_unit": 0.0, "site_moments_μB": {"Ni": [0.17, -0.17]}, "list_of_orders": [{"order": "the ground state's order (spins opposed in all of the Ni–Ni pairs at 2.76 Å)", "energy_meV_per_magnetic_atom": -2.9}, {"order": "parallel spins (0.1 μB on Ni)", "energy_meV_per_magnetic_atom": -1.4}, {"order": "no moments", "energy_meV_per_magnetic_atom": 0}]}, "structure": {"cell": {"a": 3.9, "c": 4.068}, "sites": [["Sc", "1a", 0, 0, 0], ["Ni", "2e", 0, 0.5, 0.5], ["Rh", "1c", 0.5, 0.5, 0], ["B", "1d", 0.5, 0.5, 0.5]], "relaxed_in": "r²SCAN", "starting_structure": "a calculated one from the Alexandria database"}, "ground_state": {"method": "r²SCAN", "program": "dft", "energy_above_hull_meV_per_atom": 97}, "notes_on_the_results": {"notes": ["By their coarse meshes of k-points, the list's energies can be several meV off.", "The magnetic order is undecided, since the lowest states are too close to rank with confidence. One of them has a net moment of 0.3 μB per formula unit, and the values are for another. Spins are opposed in all of the Ni–Ni pairs at 2.76 Å and in none at 3.90 Å. The spins form alternating (100) layers, 2.0 Å apart. DFT often gives a metal weak moments that the real one lacks, so this one's may not be real.", "This is the lowest state found from ten collinear starts. The list's distances and energies, per Ni, are from rougher runs with fewer k-points, on the structure relaxed from parallel spins. With the two compared states relaxed and with the full k-points, this state lies 2.6 meV per Ni below the state without moments."]}}